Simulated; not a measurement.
{"formula": "MnZr2TaO8", "space_group": "C2/m", "property": "magnetic ground state among collinear orders", "method": {"name": "r²SCAN+U (U = 1.7 eV on Mn)", "program": "dft", "known_error": "On oxides and halides with a U in our tests, it told rightly whether a magnet has a net moment or is an antiferromagnet in 158 of 184, missed measured ordered moments by 0.3 μB on average, and gave an order to 10 of 11 that really have none. Its competing phases and elements may have used one too. Put on one zero, their energies agreed within 0.13 meV per atom in nine of ten, but about one magnetic run in fifty ended in another state."}, "notes": ["The moments are spins alone, and a site's is that within a sphere whose radius is about 0.4 of its atom's shortest bond.", "A label such as O4 counts that element's sites, in the structure's order.", "The values with spin–orbit coupling rest on a further run, with no atom moved and the spins started along c. All the others leave it out.", "In our tests on oxides, the gap in r²SCAN with a U missed measured ones by 0.5 eV on average, and was about as often too wide as too narrow."], "caution": "Some of these results are doubtful; see the notes after them.", "values": {"magnetic_order": "ferromagnetic", "kind_of_order_is_decided_in_this_method": false, "net_moment_μB_per_formula_unit": 4.0, "magnetisation_T": 0.32, "site_moments_μB": {"Mn": 3.42, "O4": 0.04}, "with_spin_orbit": {"sizes_of_spin_moments_μB": {"Mn": 3.41}, "net_spin_moment_μB_per_formula_unit": 4.0}, "without_it_on_the_same_k_points": {"sizes_of_spin_moments_μB": {"Mn": 3.42}, "net_spin_moment_μB_per_formula_unit": 4.0}, "list_of_orders": [{"order": "parallel spins", "energy_meV_per_magnetic_atom": 0}, {"order": "spins opposed in all of the Mn–Mn pairs at 4.76 Å and none at 6.40 Å", "energy_meV_per_magnetic_atom": 0.3}, {"order": "spins opposed in none of the Mn–Mn pairs at 4.76 Å and half at 6.40 Å", "energy_meV_per_magnetic_atom": 1.0}, {"order": "spins opposed in half of the Mn–Mn pairs at 4.76 Å and none at 6.40 Å", "energy_meV_per_magnetic_atom": 1.0}]}, "structure": {"cell": {"a": 6.813, "b": 6.64, "c": 6.401, "beta": 92.61}, "sites": [["Mn", "2a", 0, 0, 0], ["Zr", "4i", 0.4939, 0, 0.2451], ["Ta", "2c", 0, 0, 0.5], ["O", "4g", 0, 0.2953, 0], ["O", "4h", 0, 0.2986, 0.5], ["O", "4i", 0.1769, 0, 0.252], ["O", "4i", 0.205, 0, 0.7226]], "relaxed_in": "r²SCAN+U (U = 1.7 eV on Mn)", "starting_structure": "a calculated one from the Alexandria database"}, "ground_state": {"method": "r²SCAN+U", "program": "dft", "energy_above_hull_meV_per_atom": 56}, "notes_on_the_results": {"notes": ["By their coarse meshes of k-points, the list's energies can be several meV off.", "The magnetic order is undecided, since the lowest states are too close to rank with confidence. One of them has opposed spins and no net moment, and the values are for another.", "This is the lowest state found from seven collinear starts. The list's distances and energies, per Mn, are from rougher runs with fewer k-points, on the structure relaxed from parallel spins. With the full k-points, and relaxed only where that promised a gain, the best other state lies 0.3 meV per Mn higher. In the rougher runs, an opposed order at +1.0 meV per Mn has a gap in r²SCAN+U that is 0.28 eV wider than parallel spins'. The list leaves out further states, from +1.9 up.", "The electrons with a U may settle in several states, and this is the lowest that a search found in this cell."]}}